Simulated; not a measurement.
{"material": "amorphous In₂₀Ge₁₇Te₆₃", "nominal_atomic_percent": {"Ge": 17.0, "In": 20.0, "Te": 63.0}, "how_its_cells_were_made": "A learned potential (a NEP) cooled 6 melts of about 100 atoms (starting temperature 1200 K) at 0.7 K/ps, under 0.3 GPa, and another, PET-MAD, annealed them. VASP, in r²SCAN+rVV10 without spin, then relaxed each glass's atoms and volume at 0 K. The melts were cooled under a load, which was chosen to bring six trial glasses near their measured densities. So fast a quench leaves more disorder than a real glass has, and the composition may really crystallise or unmix.", "cell": "Number 1 of 6. One cell's values scatter about the glass's.", "atoms_in_the_cell": {"Ge": 17, "In": 20, "Te": 63}, "structure": {"method": "A learned potential's quench, last relaxed in r²SCAN+rVV10 by our DFT code.", "cubic_cell_side_angstrom": 15.097, "positions_angstrom": {"Ge": [[2.74, 8.84, 11.3], [6.18, 14.87, 7.73], [10.73, 5.36, 7.13], [8.93, 2.46, 8.35], [3.58, 14.19, 3.1], [3.46, 9.38, 5.43], [1.0, 3.51, 6.19], [8.52, 10.85, 11.37], [3.77, 4.94, 13.08], [13.27, 5.39, 14.65], [0.2, 10.7, 11.94], [12.78, 1.91, 8.68], [6.88, 6.63, 5.87], [5.66, 9.17, 8.2], [4.35, 1.16, 4.38], [1.29, 9.63, 8.53], [10.84, 4.98, 0.18]], "In": [[3.49, 1.5, 11.02], [14.41, 14.91, 5.49], [11.78, 13.96, 0.09], [13.32, 11.42, 8.05], [14.89, 1.47, 12.83], [14.68, 8.3, 1.44], [1.45, 12.18, 15.03], [8.04, 13.81, 1.87], [12.6, 4.38, 3.49], [6.43, 14.1, 11.81], [10.54, 12.89, 4.93], [11.48, 9.04, 0.48], [13.8, 7.2, 6.25], [6.31, 7.37, 2.57], [6.81, 7.77, 13.16], [3.63, 3.92, 1.95], [11.77, 2.42, 12.76], [4.55, 0.55, 0.23], [3.52, 8.26, 0.33], [9.57, 9.63, 7.91]], "Te": [[8.81, 14.86, 8.44], [7.83, 5.38, 3.81], [3.97, 11.2, 7.45], [6.13, 9.27, 0.43], [1.86, 14.82, 12.46], [9.5, 7.11, 0.77], [2.15, 7.05, 13.32], [5.84, 2.17, 2.26], [14.74, 5.38, 1.81], [9.13, 0.13, 14.74], [4.61, 5.44, 6.32], [2.85, 11.27, 12.64], [12.84, 0.44, 11.08], [9.46, 3.28, 5.96], [13.59, 2.58, 5.51], [12.99, 6.46, 8.82], [10.55, 3.2, 2.04], [6.16, 5.17, 14.03], [11.92, 14.31, 2.91], [1.07, 1.11, 9.07], [12.23, 13.85, 7.11], [3.4, 4.27, 10.61], [2.22, 12.54, 4.51], [2.45, 3.3, 14.58], [6.7, 11.66, 13.03], [13.25, 1.44, 0.02], [0.84, 5.94, 5.03], [6.23, 9.05, 5.01], [5.48, 2.2, 6.99], [7.55, 11.27, 8.98], [14.87, 3.64, 9.06], [3.56, 6.6, 2.63], [14.83, 9.87, 6.22], [14.61, 13.16, 3.36], [3.25, 7.6, 7.52], [4.57, 14.17, 9.67], [10.26, 11.41, 14.63], [8.5, 6.89, 8.0], [11.46, 6.65, 4.77], [1.95, 14.84, 1.03], [9.27, 8.45, 12.02], [1.86, 14.78, 6.68], [9.6, 4.05, 13.22], [13.51, 7.95, 13.88], [1.86, 10.0, 1.78], [9.07, 11.19, 2.0], [5.76, 1.43, 13.02], [11.76, 9.79, 9.77], [8.31, 14.69, 4.62], [9.1, 14.9, 11.46], [6.68, 3.15, 9.4], [13.94, 12.09, 14.03], [10.81, 3.5, 9.75], [6.0, 12.95, 5.96], [2.04, 2.4, 3.72], [10.17, 10.16, 5.29], [5.34, 13.07, 1.37], [14.09, 4.27, 12.34], [0.07, 7.84, 10.17], [10.72, 12.3, 11.02], [0.49, 12.11, 9.61], [12.8, 9.68, 2.83], [5.22, 8.02, 10.77]]}}, "density": {"method": "The volume that VASP's r²SCAN+rVV10 gave after the learned potential's quench.", "known_error": "It was about 4% under the measured density in 32 chalcogenide glasses and films.", "g_per_cm3": 5.58}, "thermal_conductivity": {"method": "Calculated by the harmonic theory of Allen and Feldman, in r²SCAN+rVV10 without spin, by our plane-wave PAW DFT code. That relaxed the cell's atoms again at its volume, to 0.003 eV/Å, and found its force constants by perturbation theory, at 300 eV and Γ. They were interpolated to 4×4×4 wavevectors. The long-ranged forces of the Born charges are left out in this cell, and the levels there are smeared by 0.05 eV. A mode's diffusivity sums its couplings to the others by the heat flux, and we gave that sum's delta function a Gaussian's standard deviation of 0.3 meV, which is four spacings of the lower half of the modes. The modes have Bose–Einstein statistics, and the structure is frozen at every temperature. Anharmonicity, the long free paths of sound waves, any electrons' heat and a film's interfaces are left out.", "known_error": "It usually reads low, and it failed its check on changes. For about 35 chalcogenide glasses and films at room temperature, it gave a median of about 0.75 of the measured value, and 0.6 to 1.15 for eight in ten. Most bulk selenides read about 0.7, as did Ge₂Sb₂Te₅, the best-measured film, while one laboratory's films and two Te-rich glasses mostly read high. It followed the changes among bulk Ge–Ga–Se glasses, but among like tellurides it did worse than assuming none. Other temperatures are unchecked, and many such glasses soften or crystallise below 600 K.", "at_300_k_w_per_m_k": 0.127, "along_x_y_and_z_at_300_k_w_per_m_k": [0.125, 0.126, 0.13], "by_temperature_w_per_m_k": {"100 K": 0.12, "150 K": 0.124, "200 K": 0.126, "250 K": 0.127, "300 K": 0.127, "400 K": 0.128, "500 K": 0.128, "600 K": 0.128}, "notes_on_the_results": {"cautions": ["Its response to a field was very uneven, or off by over 10% by the program's estimate, so it was run again without the field."]}}, "run_times": ["r²SCAN+rVV10 relaxation, perturbation theory with a field and Allen–Feldman sums in our DFT code (100 atoms): 3,102 s on 16 vCPUs (AMD EPYC).", "r²SCAN+rVV10 relaxation, perturbation theory and Allen–Feldman sums in our DFT code (100 atoms): 3,286 s on 16 vCPUs (AMD EPYC)."]}